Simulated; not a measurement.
{"material": "I4/mcm Fe₂B(001) on Pm-3m VRh₃(100)", "family": "joints between two conductors", "design": {"substrate": "VRh3", "film": "Fe2B", "fit": 1}, "method": "One abrupt interface between two stoichiometric slabs in vacuum, at 0 K, with the film strained to the substrate. Indices are on the axes of each space group's standard setting. Each crystal was relaxed beforehand in r²SCAN+rVV10 in VASP. The learned potential PET-MAD ranked its faces and endings, and with D3 chose the arrangement, and but for magnetic metals and some other magnets set the film's thinning and inner displacements and each slab's far face, which DFT holds as they are. r²SCAN+rVV10 in our DFT code (PAW, 480 eV, dipole correction) relaxed up to 6 Å on each side of the interface, and the same atoms of each slab alone, for up to three pairs of endings. The values are those of the pair with the highest work of separation less the cost of its two cuts, which is the potential's less what the bare slabs gain in DFT.", "check_against_measurements": {"summary": "The works were compared with published values for 30 pairs. The 6 pairs of solid elements, whose values rest on estimated surface energies, were 0.27 J/m² off (root mean square), but the 24 of a metal on a carbide, nitride or boride, mostly measured as liquid drops and then raised by 28% (the median by which the solid metals' calculated surface energies exceed their liquids' measured surface tensions), were 1.3 J/m² too high on average, and their differences hardly beat predicting none (1.15 against 1.26 J/m²). The work functions of 41 faces, nearly all of elements, were 0.31 eV off, and 0.11 eV too low on average. Works between other compounds, and the distance, are unchecked. About a fifth of the library was added after this comparison: most of its magnets, ordered alloys and semimetals, every crystal of over 24 atoms, and those with Pr, Nd or a noble gas.", "properties": {"work of separation": {"bar": "missed, with an error in a change of 1.18 J/m², against a bar of 0.45 and 1.44 for predicting no change", "least_change_taken_as_resolved": "1.45 J/m²"}, "contact potential": {"bar": "missed, with an error in a change of 0.41 eV, against a bar of 0.30 and 0.82 for predicting no change", "least_change_taken_as_resolved": "0.45 eV"}}}, "warnings": ["Nothing tests how far the two crystals would react in time, or whether this interface could be grown. Other faces, endings or oxygen contents can give very different values."], "substrate": {"formula": "VRh3", "space_group": "Pm-3m", "lattice_lengths_A": [3.769, 3.769, 3.769], "face": "(100)", "cells_in_the_ending": 1, "outer_planes_before_relaxing": "VRh, Rh₂ at 1.9 Å", "on_the_relaxed_bare_face": "each element's outermost atom lies at a depth of 0.0 Å for Rh and 0.2 Å for V", "bare_work_function_eV": 5.01}, "film": {"formula": "Fe2B", "space_group": "I4/mcm", "lattice_lengths_A": [5.081, 5.081, 4.226], "face": "(001)", "cells_in_the_ending": 1, "outer_planes_before_relaxing": "B₂, Fe₄ at 1.1 Å, B₂ at 2.1 Å", "on_the_relaxed_bare_face": "each element's outermost atom lies at a depth of 0.0 Å for B and 0.6 Å for Fe", "note": "The lattice lengths are the unstrained crystal's, and the bare levels the strained film's.", "bare_work_function_eV": 5.56}, "fit": "1 cell of Fe₂B(001) on 2 of VRh₃(100), with [100] along [011], in 28.4 Å² and 68 atoms; the film is strained by +4.9% and +4.9% in the plane and −5.4% along its normal", "values": {"work_of_separation_J_per_m2": 5.83, "shortest_distance_across_A": 2.27, "contact_potential_eV": 0.56}, "standard_errors": {}, "definitions": {"work_of_separation_J_per_m2": "The energy to part the interface into two relaxed slabs, with the film still strained.", "shortest_distance_across_A": "The shortest distance between an atom of the substrate and one of the film.", "contact_potential_eV": "The film's work function less the substrate's, on the bare faces that join."}, "search": ["the learned potential PET-MAD, with D3's dispersion, relaxed 48 placings of 6 pairs of endings, and has a work of separation of 7.20 J/m² for this one", "VRh₃ ends, before relaxing and in one cell of its face, in VRh, Rh₂ at 1.9 Å", "Fe₂B ends, before relaxing and in one cell of its face, in B₂, Fe₄ at 1.1 Å, B₂ at 2.1 Å", "the potential has no spin, and was given Cr in place of Fe", "in the search, ferromagnetic Fe₂B kept its bulk's structure throughout"], "other_endings": ["in the same DFT with Fe₂B ending in B, Fe₄ at 1.1 Å, B₂ at 2.1 Å (the cut goes through a plane of B₂, and leaves it partly filled, with B), which ranks 1.03 J/m² behind: contact potential +0.21 eV and work of separation 5.11 J/m², with a bare work function of 5.22 eV for Fe₂B and B–Rh nearest across (its joined cell's furthest atom, of Rh, moved 0.46 Å)", "in the same DFT with Fe₂B ending in Fe₄, B₂ at 1.1 Å, Fe₄ at 2.1 Å, which ranks 1.28 J/m² behind: contact potential −0.45 eV and work of separation 5.25 J/m², with a bare work function of 4.56 eV for Fe₂B and Fe–Rh nearest across (its joined cell's furthest atom, of Fe, moved 0.19 Å)"], "bonding": "shortest distance across 2.27 Å (B–Rh, the film's atom first); contacts within 1.17 times their covalent radii and 0.7 Å of both atoms' shortest: B–Rh 14.1 per nm² at 2.27 Å, B–V 14.1 per nm² at 2.33 Å, Fe–Rh 21.1 per nm² at 2.45–2.84 Å, Fe–V 21.1 per nm² at 2.47–2.93 Å", "structure": {"cell_A": [[3.769, 3.769, 0.0], [-3.769, 3.769, 0.0], [0.0, 0.0, 38.4]], "symbols": "Rh Rh V Rh Rh Rh V Rh Rh Rh V Rh Rh Rh V Rh Rh Rh V Rh Rh Rh V Rh Rh Rh V Rh Rh Rh V Rh Fe Fe Fe Fe B B Fe Fe Fe Fe B B Fe Fe Fe Fe B B Fe Fe Fe Fe B B Fe Fe Fe Fe B B Fe Fe Fe Fe B B", "substrate_atoms": 32, "positions_from_the_learned_potential_A": [[0.0, 1.89, 6.56], [-1.88, 3.77, 6.56], [-3.77, 3.77, 8.25], [1.88, 1.88, 8.34], [-0.0, 1.88, 10.22], [-1.89, 3.77, 10.22], [0.0, 0.0, 12.06], [1.88, 1.88, 12.06], [0.0, 1.88, 13.94], [-1.88, 3.77, 13.94], [0.0, 0.04, 15.82], [-1.84, 5.65, 15.82], [0.0, 1.89, 17.52], [-1.88, 3.77, 17.75], [0.0, 7.09, 19.63], [1.44, 1.88, 19.68], [0.0, 5.66, 6.56], [1.89, 3.77, 6.56], [0.0, 3.77, 8.25], [1.88, 5.65, 8.34], [-0.0, 5.65, 10.22], [1.88, 3.77, 10.22], [0.0, 3.77, 12.06], [-1.88, 1.88, 12.06], [0.0, 5.65, 13.94], [1.88, 3.77, 13.94], [0.0, 3.73, 15.82], [1.84, 5.65, 15.82], [0.0, 5.66, 17.67], [1.89, 3.77, 17.75], [0.0, 4.22, 19.63], [-1.43, 1.89, 19.68], [0.0, 6.91, 31.84], [0.0, 4.4, 31.84], [-1.26, 1.89, 31.84], [1.26, 1.89, 31.84], [1.89, 3.77, 30.84], [-1.88, 3.77, 30.84], [0.0, 3.14, 29.84], [0.0, 0.63, 29.84], [-1.26, 5.65, 29.84], [1.26, 5.65, 29.84], [-1.88, 3.77, 28.84], [1.89, 3.77, 28.84], [0.0, 6.91, 27.84], [0.0, 4.4, 27.84], [-1.26, 1.89, 27.84], [1.26, 1.89, 27.84], [1.89, 3.77, 26.84], [-1.88, 3.77, 26.84], [0.0, 3.14, 25.84], [0.0, 0.63, 25.84], [-1.26, 5.65, 25.84], [1.26, 5.65, 25.84], [-1.88, 3.77, 24.84], [1.89, 3.77, 24.84], [0.0, 6.91, 23.84], [0.0, 4.4, 23.84], [-1.26, 1.89, 23.84], [1.26, 1.89, 23.84], [1.89, 3.77, 22.84], [-1.88, 3.77, 22.84], [0.0, 3.14, 21.84], [0.0, 0.63, 21.84], [-1.26, 5.65, 21.84], [1.26, 5.65, 21.84], [-1.88, 3.77, 20.85], [1.89, 3.77, 20.85]], "relaxed_positions_A": [[0.0, 1.89, 6.56], [-1.88, 3.77, 6.56], [-3.77, 3.77, 8.25], [1.88, 1.88, 8.34], [-0.0, 1.88, 10.22], [-1.89, 3.77, 10.22], [0.0, 0.0, 12.06], [1.88, 1.88, 12.06], [0.0, 1.88, 13.94], [-1.88, 3.77, 13.94], [0.0, 0.06, 15.82], [-1.86, 5.65, 15.83], [0.0, 1.88, 17.57], [-1.88, 3.77, 17.77], [0.0, 7.07, 19.62], [1.44, 1.88, 19.72], [0.0, 5.66, 6.56], [1.89, 3.77, 6.56], [0.0, 3.77, 8.25], [1.88, 5.65, 8.34], [-0.0, 5.65, 10.22], [1.88, 3.77, 10.22], [0.0, 3.77, 12.06], [-1.88, 1.88, 12.06], [0.0, 5.65, 13.94], [1.88, 3.77, 13.94], [0.0, 3.71, 15.82], [1.86, 5.65, 15.83], [0.0, 5.65, 17.61], [1.88, 3.77, 17.77], [0.0, 4.24, 19.62], [-1.44, 1.88, 19.72], [0.0, 6.91, 31.9], [0.0, 4.39, 31.9], [-1.26, 1.88, 31.9], [1.26, 1.88, 31.9], [1.89, 3.77, 30.9], [-1.88, 3.77, 30.9], [0.0, 3.14, 29.9], [0.0, 0.63, 29.9], [-1.26, 5.65, 29.9], [1.26, 5.65, 29.9], [-1.88, 3.77, 28.9], [1.89, 3.77, 28.9], [0.0, 6.91, 27.91], [0.0, 4.39, 27.91], [-1.26, 1.88, 27.91], [1.26, 1.88, 27.91], [1.89, 3.77, 26.91], [-1.88, 3.77, 26.91], [0.0, 3.14, 25.91], [0.0, 0.63, 25.91], [-1.26, 5.65, 25.91], [1.26, 5.65, 25.91], [-1.88, 3.77, 24.89], [1.89, 3.77, 24.89], [0.0, 6.92, 23.88], [0.0, 4.39, 23.88], [-1.26, 1.88, 23.88], [1.26, 1.88, 23.88], [1.89, 3.77, 22.86], [-1.88, 3.77, 22.86], [0.0, 3.12, 21.82], [0.0, 0.65, 21.82], [-1.2, 5.65, 21.89], [1.2, 5.65, 21.89], [-1.88, 3.77, 20.9], [1.89, 3.77, 20.9]], "largest_force_eV_per_A": 0.04}, "run_times": ["structure search with the learned potential PET-MAD and D3 (68 atoms): 190 s on 16 vCPUs (AMD EPYC).", "r²SCAN+rVV10 relaxation of a slab in our DFT code, 7 runs (32 to 68 atoms): 109 to 2,868 s each on 16 vCPUs (Intel Xeon).", "r²SCAN+rVV10 single point of a slab in our DFT code, 7 runs (32 to 68 atoms): 39 to 680 s each on 16 vCPUs (AMD EPYC, Intel Xeon)."]}